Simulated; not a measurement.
{"formula": "Ca4Ir0.5Pt0.5O6", "space_group": "R-3c", "property": "random alloy", "of": {"alloy": "Ca4Ir1-xPtxO6", "x": 0.5}, "method": {"name": "r²SCAN on a special quasirandom cell of 88 atoms, at 0 K and without the entropy of mixing; the gap is HSE06's without spin–orbit coupling, from that cell's highest filled level to its lowest empty one", "program": "The DFT code, and icet 4.0 for the arrangement", "known_error": "In our one test on a magnet of a 4d or 5d metal HSE06's gap was about 2 eV wider than the measured one, and in 44 magnetic insulators of 3d metals it missed by 0.7 eV on average."}, "notes": ["The gap is that of one small arrangement, whose outermost levels may lie on a few atoms, so it can differ in a larger cell.", "In our tests two codes' mixing energies differed by up to 1.3 meV per atom, which here would be 0.06 eV in the interaction parameter.", "Without a U, r²SCAN's gap in a compound with moments on an open d shell can be several times too narrow, or missing.", "HSE06 can hold up the moments of an open d shell, and open a false gap in a compound that is really a metal, or make a real gap far too wide.", "r²SCAN can choose the wrong magnetic order for an end member, or give one to a crystal that really has none.", "Spin–orbit coupling is left out, though it is strong on Ir, and can change or remove the moments, and with them the order and any gap.", "The cell holds only 4 Ir atoms, so it is a rough stand-in for a random alloy.", "The distances are means over each shared site's 6 nearest atoms.", "The formation energy is relative to fcc Ca, fcc Ir, fcc Pt and O₂ molecules."], "structure": {"cell": {"a": 9.324, "c": 11.176}, "sites": [["Ca", "6a", 0, 0, 0.25], ["Ca", "18e", 0.3624, 0, 0.25], [{"Ir": 0.5, "Pt": 0.5}, "6b", 0, 0, 0], ["O", "36f", 0.0328, 0.1921, 0.3955]], "relaxed_in": "r²SCAN", "starting_structure": "one between the relaxed Ca4IrO6 and Ca4PtO6, both begun in the structure of Ca4IrO6, which is a measured one from the Crystallography Open Database"}, "values": {"band_gap_eV": 1.49, "mixing_energy_meV_per_atom": 0.7, "interaction_parameter_eV_per_shared_site": 0.03, "formation_energy_eV_per_atom": -2.587, "net_spin_moment_μB_per_atom": 0.05, "mean_sizes_of_spin_moments_in_atomic_spheres_μB": {"Ir": 0.46}, "density_g_per_cm3": 5.33, "volume_Å3_per_atom": 12.75, "volume_above_vegards_law_percent": 0.0, "mean_nearest_neighbour_distances_Å": {"Ir–O": 2.03, "Pt–O": 2.03}}, "ground_state": {"method": "r²SCAN", "program": "dft", "energy_above_hull_meV_per_atom": 24}, "notes_on_the_results": {"notes": ["Among measured and predicted phases the hull is of Ca6PtO8 (Fm-3m), Ca5Ir3O12 (P-62m), CaO (Fm-3m) and Pt, and lies 23 meV per atom below the end members in this structure, from which the mixing energy is taken.", "The cell's spins were started in the ferromagnetic order that was found for Ca4IrO6. No other start was tried, so a lower state may exist, and a real alloy's spins may be disordered. The mixing energy is taken from each end member's own lowest state, which for Ca4PtO6 has no moments.", "The structure is the supercell's average, in Ca4IrO6's symmetry, and the atoms lie up to 0.03 Å from its sites. A learned potential took the relaxation's first steps, and DFT finished it."]}, "run_times": {"this_property": ["r²SCAN single point, 3 runs (22 atoms): from 9 s (108 k-points, light settings) to 14 s (80 k-points, spin-polarised, light settings) on 4 vCPUs (AMD EPYC), summing to 35 s.", "r²SCAN single point, 23 runs (spin-polarised): from 8 s (22 atoms, 108 k-points, light settings) to 2.8 min (44 atoms, 216 k-points) on 16 vCPUs (AMD EPYC), summing to 13 min.", "r²SCAN relaxation, 6 runs (spin-polarised): from 18 s (22 atoms, 128 k-points, 5 steps) to 2.1 min (44 atoms, 72 k-points, 7 steps) on 16 vCPUs (AMD EPYC), summing to 6.3 min.", "r²SCAN single point with band energies, 4 runs (22 atoms, 320 k-points, spin-polarised): from 33 s (bands at 10 k-points) to 56 s (bands at 218 k-points) on 16 vCPUs (AMD EPYC), summing to 2.9 min.", "r²SCAN single point with density of states (22 atoms, 100 k-points, 800-point k-mesh for the density of states, spin-polarised): 75 s on 16 vCPUs (AMD EPYC).", "r²SCAN+SOC single point with density of states (22 atoms, 100 k-points, 800-point k-mesh for the density of states): 11 min on 16 vCPUs (AMD EPYC).", "r²SCAN+SOC single point with band energies, 2 runs (22 atoms, 100 k-points): 3.4 min (bands at 15 k-points) and 6.8 min (with a search for the band edges over many further k-points) on 16 vCPUs (AMD EPYC).", "The learned potential PET-MAD, first guess at the structure, which DFT may not use (22 atoms): 15 s on 4 vCPUs (AMD EPYC).", "r²SCAN single point, 2 runs (22 atoms): 14 s (32 k-points, spin-polarised) and 17 s (128 k-points) on 4 vCPUs (AMD EPYC).", "r²SCAN single point (88 atoms, 96 k-points, spin-polarised): 13 min on 16 vCPUs (AMD EPYC).", "r²SCAN relaxation (22 atoms, 32 k-points, 5 steps): 14 s on 4 vCPUs (AMD EPYC).", "r²SCAN relaxation (88 atoms, 48 k-points, spin-polarised, 7 steps): 15 min on 16 vCPUs (AMD EPYC).", "r²SCAN single point with band energies, 3 runs: from 9 s (22 atoms, 32 k-points, bands at 42 k-points) to 18 min (88 atoms, 96 k-points, bands at 120 k-points, spin-polarised) on 16 vCPUs (AMD EPYC), summing to 32 min.", "r²SCAN single point with band energies, 2 runs (22 atoms, 32 k-points): 11 s (bands at 6 k-points) and 15 s (bands at 21 k-points) on 4 vCPUs (AMD EPYC).", "The learned potential PET-OMat, relaxations of the shaken end members, with the choice of their supercell (88 atoms): 31 s on 4 vCPUs (AMD EPYC).", "icet and the learned potential PET-OMat, search for a special quasirandom structure, and its relaxation to start DFT from (88 atoms): 32 s on 4 vCPUs (AMD EPYC).", "HSE06 single point with band energies (88 atoms, 8 k-points, bands at 2 k-points, spin-polarised): 5.1 min on 32 vCPUs (AMD EPYC).", "Together these used 31 vCPU-hours.", "Of these, the runs added for a random alloy's supercell (methods run: r²SCAN, a learned potential, HSE06) used 25 vCPU-hours.", "A calculation may also rest on runs that weren't added for it.", "Its runs, timed or not, include those on its pure end members."]}}